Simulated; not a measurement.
{"formula": "Li2TeO3", "space_group": "C2/c", "property": "spin–orbit splittings at the band edges", "method": {"name": "r²SCAN with spin–orbit coupling", "program": "dft", "known_error": "In our tests on 11 semiconductors with no atom heavier than tellurium, r²SCAN's split-off energies were typically 5% under the measured ones (in Carrier and Wei, arXiv:cond-mat/0403409), while its gaps are usually too narrow, and its spin splittings have had only one test against measurement (Sakano et al., arXiv:1205.3005)."}, "notes": ["The bands, and so the gap, were made self-consistent with spin–orbit coupling, with no atom moved.", "The crystal has an inversion, which with time reversal keeps every level twofold, so no band's spins are split.", "Coordinates of k are in the reciprocal axes of the conventional cell.", "The remaining notes are on the crystal's structure and ground state.", "The gap in r²SCAN+rVV10 is typically 20 to 30% too narrow, by our tests."], "structure": {"cell": {"a": 4.993, "b": 9.501, "c": 13.363, "beta": 95.75}, "sites": [["Li", "8f", 0.2081, 0.2536, 0.3196], ["Li", "8f", 0.2087, 0.0616, 0.8168], ["Te", "8f", 0.2428, 0.4032, 0.9137], ["O", "8f", 0.1321, 0.4054, 0.6076], ["O", "8f", 0.1789, 0.053, 0.6687], ["O", "8f", 0.1824, 0.2449, 0.1712]], "relaxed_in": "r²SCAN+rVV10", "starting_structure": "a calculated one from the Materials Project"}, "values": {"r²SCAN_gap_without_the_coupling_eV": 3.92, "r²SCAN_gap_with_the_coupling_eV": 3.91, "valence_top_at": "near k = (0.07, 0, 0.08)", "conduction_bottom_at": "zone-boundary point k = (0.5, 0.5, −0.5)", "valence_spin_splitting_meV": 0, "valence_spin_splitting_coefficient_α_eV_Å": 0, "conduction_spin_splitting_meV": 0, "conduction_spin_splitting_coefficient_α_eV_Å": 0}, "ground_state": {"method": "r²SCAN+rVV10", "program": "dft", "energy_above_hull_meV_per_atom": 0, "magnetic_order": "none"}, "notes_on_the_results": {"notes": ["Without the coupling, neither edge is a threefold level that lies clear of the other bands, so no split-off energy is given."]}, "run_times": {"this_property": ["r²SCAN single point (24 atoms, 30 k-points): 11 s on 4 vCPUs (AMD EPYC).", "r²SCAN single point (24 atoms, 147 k-points): 10 s on 16 vCPUs (AMD EPYC).", "r²SCAN single point with band energies, 2 runs (24 atoms, 30 k-points): 7 s (bands at 50 k-points) and 13 s (bands at 80 k-points) on 16 vCPUs (AMD EPYC).", "r²SCAN single point with band energies (24 atoms, 30 k-points, bands at 15 k-points): 12 s on 4 vCPUs (AMD EPYC).", "r²SCAN+SOC single point with band energies (24 atoms, 30 k-points, with a search for the band edges over many further k-points): 45 s on 16 vCPUs (AMD EPYC).", "Together these used 22 vCPU-minutes."]}}